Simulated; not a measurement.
{"formula": "Mg7Pd2Zn2", "space_group": "C2/m", "property": "relaxed structure and formation energy", "method": {"name": "r²SCAN", "program": "dft", "known_error": "On alloys and other crystals with few anions or none in our tests, it missed measured formation enthalpies by 0.05 eV per atom and volumes by 1.5% on average. Its competing phases and elements may have used any of our builds. Put on one zero, their energies agreed within 0.13 meV per atom in nine of ten, but about one magnetic run in fifty ended in another state."}, "notes": ["A learned potential took the relaxation's first steps, and DFT finished it. No distortion of lower symmetry was looked for, except any that an order of spins or orbitals brings, so the crystal may be unstable against one.", "The hull is built from a list of measured and predicted phases of these elements, in the same method. Most of those were relaxed by a learned potential and then loosely by DFT, which in a few left the potential's cell as it was.", "In our tests the cohesive energies of 22 transition metals missed by 0.4 eV per atom on average, and a compound carries its elements' errors in proportion.", "The states at the Fermi level are averaged over about 0.1 eV.", "A label such as Mg1 counts that element's sites, in the structure's order.", "The formation energy is relative to hcp Mg, fcc Pd (ferromagnetic in r²SCAN, unlike the real metal; the moments lower that metal by about 10 meV per Pd atom) and hcp Zn.", "Our list of phases has no other structure of this formula, so none was compared."], "values": {"formation_energy_eV_per_atom": -0.348, "energy_above_hull_meV_per_atom": 11, "cohesive_energy_eV_per_atom": 2.45, "band_gap_eV": 0.0, "states_at_fermi_level_per_eV_per_atom": 0.28, "unenhanced_sommerfeld_coefficient_mJ_per_K2_per_mol_of_atoms": 0.65, "density_g_per_cm3": 4.27, "volume_Å3_per_atom": 18.18, "magnetic_order": "none", "dimensions_of_bonding": 3, "is_polar": false, "nearest_neighbours_Å": {"Mg–Pd": 2.66, "Pd–Zn": 2.73}, "neighbours": {"Mg1": "2 Pd at 2.66 Å (180° apart) and 10 Mg (2 at 2.94, 4 at 3.04 and 4 at 3.15 Å) [distorted icosahedron]", "Mg2": "1 Pd at 2.72 Å, 4 Zn (2 at 2.74 and 2 at 2.95 Å) and 6 Mg at 2.85 to 3.14 Å", "Mg3": "3 Pd (1 at 2.74, 1 at 2.85 and 1 at 2.86 Å), 2 Zn at 2.84 and 3.05 Å and 7 Mg at 3.03 to 3.35 Å", "Pd": "8 Mg at 2.66 to 2.86 Å and 2 Zn at 2.73 Å", "Zn": "2 Pd at 2.73 Å, 8 Mg at 2.74 to 3.05 Å and 1 Zn at 2.95 Å"}, "shortest_distances_of_other_pairs_Å": {"Pd–Pd": 3.31}, "lowest_mixture_of_other_formulas": [{"formula": "Mg4PdZn", "space_group": "I422", "share_of_atoms": 0.455, "formation_energy_eV_per_atom": -0.331, "structure_is_from": "Alexandria"}, {"formula": "Mg26Pd7", "space_group": "Fm-3", "share_of_atoms": 0.333, "formation_energy_eV_per_atom": -0.366, "structure_is_by_analogy": true}, {"formula": "Mg2PdZn3", "space_group": "R-3m", "share_of_atoms": 0.212, "formation_energy_eV_per_atom": -0.409, "structure_is_from": "Alexandria"}], "energy_above_that_mixture_meV_per_atom": 11}, "structure": {"cell": {"a": 7.127, "b": 8.117, "c": 7.199, "beta": 106.18}, "sites": [["Mg", "2a", 0, 0, 0], ["Mg", "4i", 0.1637, 0, 0.4232], ["Mg", "8j", 0.2063, 0.3125, 0.182], ["Pd", "4i", 0.3828, 0, 0.1684], ["Zn", "4h", 0, 0.3186, 0.5]], "relaxed_in": "r²SCAN", "before_relaxation": {"source": "a calculated one from the Alexandria database", "space_group": "C2/m", "cell": {"a": 7.196, "b": 8.116, "c": 7.294, "beta": 106.29}, "sites": [["Mg", "2a", 0, 0, 0], ["Mg", "4i", 0.162, 0, 0.4216], ["Mg", "8j", 0.2066, 0.3129, 0.1803], ["Pd", "4i", 0.3815, 0, 0.1676], ["Zn", "4h", 0, 0.3167, 0.5]]}}, "notes_on_the_results": {"notes": ["The relaxed crystal is itself among the listed phases, one from Alexandria.", "No lower state came from starting with parallel spins."]}, "run_times": {"relaxation_and_ground_state": ["The learned potential PET-MAD, first guess at the structure, which DFT may not use (11 atoms): 9 s on 4 vCPUs (AMD EPYC).", "r²SCAN single point, 2 runs (11 atoms): 13 s (192 k-points, light settings) and 15 s (60 k-points, spin-polarised) on 4 vCPUs (AMD EPYC).", "r²SCAN single point, 3 runs (11 atoms): from 8 s (192 k-points, spin-polarised, light settings) to 12 s (432 k-points) on 16 vCPUs (AMD EPYC), summing to 30 s.", "r²SCAN relaxation, 2 runs (11 atoms): 16 s (245 k-points, 6 steps) and 21 s (432 k-points, 5 steps) on 16 vCPUs (AMD EPYC).", "r²SCAN single point with band energies (11 atoms, 240 k-points, bands at 294 k-points): 10 s on 16 vCPUs (AMD EPYC).", "Together these used 23 vCPU-minutes."]}}